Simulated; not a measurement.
{"formula": "BaS2", "space_group": "C2/c", "property": "Seebeck coefficient against doping and temperature", "of": {"carriers": "holes"}, "method": {"name": "Boltzmann equation at a constant relaxation time, on r²SCAN's bands with spin–orbit coupling and without rVV10", "program": "The DFT code and BoltzTraP2 26.3.1"}, "notes": ["BoltzTraP2 interpolated the bands from 635 k-points that symmetry leaves distinct, and misses further points near the edges by about 1 meV.", "Each mass is that of one parabolic band with as many holes and the same conductivity or Seebeck coefficient.", "While one sign of carrier conducts, the coefficient depends on how the relaxation time changes with energy, and not on its length. The second set of values has scattering in proportion to the density of states, which in doped crystals missed measurements by more, nearly always falling short, and sometimes had the wrong sign.", "Doping only moves the Fermi level in the static crystal's bands, which is crude at 10²¹ per cm³. Phonon drag and polarons are left out, and whether the crystal can be so doped or so heated isn't calculated.", "The remaining notes are on the crystal's structure and ground state.", "The gap in r²SCAN+rVV10 is typically 20 to 30% too narrow, by our tests."], "caution": "Some of these results are doubtful; see the notes after them.", "values": {"net_doping_per_cm3": [1e+18, 1e+19, 1e+20, 1e+21], "seebeck_coefficient_microvolt_per_K": {"300 K": [681, 483, 288, 116], "600 K": [767, 569, 372, 182], "900 K": [810, 612, 414, 218]}, "seebeck_coefficient_with_scattering_by_density_of_states_microvolt_per_K": {"300 K": [626, 428, 234, 74], "600 K": [717, 519, 322, 137], "900 K": [766, 568, 370, 178]}, "seebeck_coefficient_by_axis_microvolt_per_K": {"best conducting": {"300 K": [674, 476, 280, 107], "600 K": [760, 562, 365, 176], "900 K": [804, 606, 408, 214]}, "second": {"300 K": [705, 507, 311, 132], "600 K": [781, 582, 384, 190], "900 K": [817, 619, 420, 223]}, "third": {"300 K": [677, 479, 284, 123], "600 K": [776, 578, 381, 195], "900 K": [823, 625, 427, 233]}}, "conductivity_over_relaxation_time_1e18_per_ohm_m_s": {"300 K": [0.014, 0.14, 1.4, 12], "600 K": [0.011, 0.11, 1.1, 10], "900 K": [0.009, 0.09, 0.9, 8.4]}, "conductivity_over_relaxation_time_by_axis_1e18_per_ohm_m_s": {"best conducting": {"300 K": [0.029, 0.29, 2.8, 23], "600 K": [0.021, 0.21, 2.1, 19], "900 K": [0.017, 0.17, 1.7, 15]}, "second": {"300 K": [0.0098, 0.098, 0.98, 9.8], "600 K": [0.0089, 0.089, 0.89, 8.5], "900 K": [0.0076, 0.075, 0.75, 7.2]}, "third": {"300 K": [0.0042, 0.041, 0.4, 3.3], "600 K": [0.0033, 0.033, 0.33, 3.0], "900 K": [0.0028, 0.028, 0.28, 2.7]}}, "undoped_seebeck_coefficient_microvolt_per_K": {"900 K": -862}, "undoped_seebeck_coefficient_with_scattering_by_density_of_states_microvolt_per_K": {"900 K": -1066}, "undoped_seebeck_coefficient_by_axis_microvolt_per_K": {"best conducting": {"900 K": -942}, "second": {"900 K": -752}, "third": {"900 K": 471}}, "undoped_conductivity_over_relaxation_time_1e18_per_ohm_m_s": {"900 K": 0.00025}, "undoped_conductivity_over_relaxation_time_by_axis_1e18_per_ohm_m_s": {"best conducting": {"900 K": 0.00057}, "second": {"900 K": 0.00016}, "third": {"900 K": 2.1e-05}}, "undoped_carriers_of_each_sign_per_cm3": {"900 K": 4200000000000000.0}, "fermi_level_below_the_valence_band_top_eV": {"300 K": [-0.15, -0.09, -0.02, 0.06], "600 K": [-0.35, -0.23, -0.11, 0.03], "900 K": [-0.57, -0.39, -0.21, -0.02]}, "conductivity_mass_in_electron_masses": {"300 K": [2.0, 2.0, 2.0, 2.4], "600 K": [2.5, 2.5, 2.6, 2.8], "900 K": [3.1, 3.1, 3.1, 3.4]}, "seebeck_mass_in_electron_masses": {"300 K": [4.3, 4.3, 4.3, 4.3], "600 K": [4.2, 4.2, 4.2, 4.1], "900 K": [3.9, 3.9, 3.9, 3.8]}, "highest_power_factor_over_relaxation_time_1e10_W_per_m_K2_s": {"300 K": 17, "600 K": 33, "900 K": 40}, "doping_at_that_power_factor_per_cm3": {"300 K": 5e+20, "600 K": 1e+21, "900 K": 1e+21}, "seebeck_coefficient_at_that_power_factor_microvolt_per_K": {"300 K": 156, "600 K": 182, "900 K": 218}, "gap_of_these_bands_eV": 1.93}, "structure": {"cell": {"a": 9.302, "b": 4.739, "c": 9.03, "beta": 118.32}, "sites": [["Ba", "4e", 0, 0.1437, 0.25], ["S", "8f", 0.1612, 0.353, 0.0221]], "relaxed_in": "r²SCAN+rVV10", "starting_structure": "a measured one from the Crystallography Open Database"}, "ground_state": {"method": "r²SCAN+rVV10", "program": "dft", "energy_above_hull_meV_per_atom": 6, "magnetic_order": "none"}, "notes_on_the_results": {"notes": ["The bands have a gap of 1.93 eV, against a gap of 1.94 eV without spin–orbit coupling.", "Within 0.3 eV of their top, the valence bands have maxima at the zone-boundary point k = (0.5, 0.5, −0.5) (2 valleys), at Γ (one valley, 0.13 eV lower) and at the zone-boundary point k = (0.5, 0.5, −0.5) (2 valleys, 0.17 eV lower). Here k is in the reciprocal axes of the conventional cell. Valleys with a barrier of under 15 meV between them count as one.", "The undoped values hang on the gap, and the coefficient above all on the assumption that electrons and holes have the same relaxation time. At 900 K they hold only for a perfect crystal, since a real one's defects can outnumber so few carriers. At 900 K the coefficient can be tens of μV/K off, since the sums count no state over 18 kT from the Fermi level. At 300 and 600 K the gap is too wide for the sums to give them.", "The values without an axis are for grains of all orientations side by side. In so low a symmetry the axes are the conductivity's principal ones, which are found anew at each doping and temperature. It can conduct under 5% as well along the third as it does at best, so the coefficient there is of little use.", "The highest power factor is sought among the dopings of 10¹⁷ to 10²¹ per cm³ that give the coefficient the carriers' own sign, and leave the Fermi level within 0.5 eV of the gap. At 600 and 900 K it is still rising at one of those limits.", "The remaining notes are on the crystal's structure and ground state.", "Learned potentials relaxed some other structures of this formula and put them higher, and DFT didn't calculate them, so one may still be lower."], "on_the_method": {"known_error": "In our only tests with gaps over 1 eV in r²SCAN, on three oxides and TiCoSb, whose gaps reach 2.2 eV, it fell short of all 14 measured coefficients, typically by a third."}}, "run_times": {"this_property": ["r²SCAN single point, 2 runs (6 atoms): 5 s (64 k-points) and 9 s (240 k-points) on 4 vCPUs (AMD EPYC).", "r²SCAN single point with band energies, 2 runs (6 atoms, 64 k-points): 6 s (bands at 20 k-points) and 10 s (bands at 103 k-points) on 4 vCPUs (AMD EPYC).", "r²SCAN+SOC single point with band energies, 4 runs (6 atoms, 64 k-points): from 10 s (bands at 29 k-points) to 30 s (bands at 274 k-points) on 16 vCPUs (AMD EPYC), summing to 78 s.", "BoltzTraP2, band interpolation and Boltzmann transport (6 atoms, 6 bands, 635 irreducible k-points): 25 s on 4 vCPUs (Intel Xeon).", "BoltzTraP2, band interpolation and search for valleys (6 atoms, 6 bands, 635 irreducible k-points): 31 s on 4 vCPUs (AMD EPYC).", "Together these used 27 vCPU-minutes."]}}